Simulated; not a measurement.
{"formula": "Fe3Zn4", "space_group": "I4/mmm", "property": "optical response and colour of a metal", "method": {"name": "r²SCAN", "program": "dft", "known_error": "In our tests on 21 metals, its reflectance near 633 nm missed the measured one by 4 percentage points in the median, but by 19 to 28 in copper, TiN and AuAl₂, and in an earlier test by 38 in VN."}, "notes": ["The spectrum is that of independent particles, without local fields or spin–orbit coupling. The free electrons' damping isn't calculated, but taken as 0.1 eV. The transitions between bands are smeared by 0.1 eV, and their lifetimes, which would smooth peaks and dips, are left out.", "A reflectance is a flat surface's at normal incidence, and the colour is that of its mirror reflection in daylight. They and ε are means over polarisations. The film is free-standing and has that mean ε, and the sunlight is AM1.5G. The sphere is far smaller than the wavelength, and a value for a range is a mean over photon energy. The dip is the lowest clear local minimum from 390 to 750 nm, and its place is only rough.", "These are the figures of the magnetic order that is given, and can change much with that order. The plasma energy and colour can be far off if the moments are false.", "The lowest plasmon is taken as the first energy at which ε₁ rises through zero with an ε₂ under 2, or under 5 if that zero is sharp. The strongest peak of energy loss can lie far higher. Over 8 eV ε₁ often grazes zero, so the plasmon can be many eV wide, and another zero could have counted. Its energy hasn't been tested against measurement.", "The remaining notes are on the crystal's structure and ground state.", "r²SCAN puts the magnetic metals Cr, Fe and Co too low in energy beside many of their compounds, so one that has been made can seem unstable, most of all where that element is among its competing phases.", "r²SCAN can give a metal moments that are too large, or that the real one lacks, and can choose the wrong order."], "caution": "The crystal's structure or ground state is in some doubt; see the notes after the results.", "values": {"unscreened_plasma_energy_of_free_electrons_eV": 6.49, "least_unscreened_plasma_energy_over_polarisations_eV": 5.91, "polarisation_of_plasmon_and_onset": "across c", "lowest_plasmon_eV": 14.12, "interband_onset_eV": null, "reflectance_percent": {"450 nm": 49, "550 nm": 56, "633 nm": 60, "650 nm": 61}, "permittivity_at_633_nm": {"ε1": -7.2, "ε2": 15}, "dip_in_reflectance": {"wavelength_nm": 460, "reflectance_percent": 49}, "interband_ε2": {"0.5 eV": 77, "0.75 eV": 40, "1 eV": 29, "1.25 eV": 23, "1.5 eV": 19, "2 eV": 15, "3 eV": 15, "5 eV": 7.3}, "plasmonic_quality_−ε1/ε2_at_633_nm": 0.47, "colour_CIELAB": {"L*": 79, "a*": 2, "b*": 6, "C*": 6}, "sunlight_absorbed_by_an_opaque_piece_percent": 33, "daylight_through_a_10_nm_film_percent": 29, "width_of_hyperbolic_range_eV": 0.0, "absorption_of_a_small_sphere_in_water_um2_per_um3": {"400 to 700 nm": 17, "700 to 1350 nm": 4.6}, "mean_interband_ε2_from_800_to_2500_nm": 34}, "structure": {"cell": {"a": 2.565, "c": 27.443}, "sites": [["Fe", "2a", 0, 0, 0], ["Fe", "4e", 0, 0, 0.2854], ["Zn", "4e", 0, 0, 0.1445], ["Zn", "4e", 0, 0, 0.4303]], "relaxed_in": "r²SCAN", "starting_structure": "a calculated one from the Alexandria database"}, "ground_state": {"method": "r²SCAN", "program": "dft", "energy_above_hull_meV_per_atom": 30, "magnetic_order": "ferromagnetic", "kind_of_order_is_decided_in_this_method": false}, "notes_on_the_results": {"notes": ["The free electrons' plasma energy is 6.49 eV (6.8 across c and 5.9 along c). The plasmon is given for light polarised across c, where the crystal conducts best. That polarisation's ε₁ first rises through zero at 2.75 eV, but with an ε₂ of 16 that is too damped to count as a plasmon. The lowest zero that is sharp, or has little loss, is the plasmon at 14.12 eV.", "Up to 8 eV, the mean ε₂ of the transitions between bands has a local peak of 17 at 3.2 eV. For light polarised across c, the ε₂ of the transitions between bands is already over 1 at 0.3 eV, the lowest energy that is looked at, so no onset is given. A clear window, in which it stays under 1 just above the plasmon, is looked for only where the plasmon lies under 5 eV.", "At 633 nm, by axis, ε is −4.3 + 15i across c and −13 + 16i along c. Depending on the polarisation, it reflects 55% across c and 69% along c, a contrast of 14 points.", "The absorption of a small sphere of it in water has no strong, clear peak between 0.5 and 5 eV, but rises to 72 μm² per μm³ by 5 eV. The sphere's plasmon needs ε₁ near −3.5 and a small ε₂.", "From 2.76 eV to 2.98 eV, ε₁ is negative for one polarisation and positive for another, and that is the widest of several such stretches. But to count as hyperbolic it has to be larger in size than ε₂ in both, and no such range is 0.05 eV wide. Within that stretch it comes nearest at 2.84 eV, where ε is 0.26 + 16i across c and −1.7 + 13i along c.", "The remaining notes are on the crystal's structure and ground state.", "The crystal's relaxation moved far from the starting structure.", "The magnetic order is undecided, since the lowest states are too close to rank with confidence."]}, "run_times": {"this_property": ["r²SCAN single point with independent-particle optics (7 atoms, 968 k-points, 99 bands, k·p interpolation between the k-points, spin-polarised): 4.3 min on 4 vCPUs (Intel Xeon)."]}}